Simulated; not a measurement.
{"formula": "Zr2MnIr3Si4", "space_group": "P-4m2", "property": "Mössbauer parameters", "of": {"nucleus": "193Ir"}, "method": {"name": "r²SCAN", "program": "dft", "known_error": "These runs use the DFT code's usual PAW data, as the ground state did."}, "notes": ["The hyperfine field rests on the calculated magnetic order, leaves out its orbital and dipolar parts, which can be as large, and isn't given as a value. It has hardly been tested at this nucleus, and may be several times off.", "Spin–orbit coupling is left out, which can move the gradients at and beside Ir. In our tests it moved some heavy elements' by next to nothing, and Bi's in Bi₂Se₃ by over half.", "The gradients are those of the magnetic state, whose order, uneven filling of the orbitals or slight distortion can give a site a gradient or an asymmetry that the structure's symmetry forbids.", "Where the asymmetry is near 1, the signs and Vzz's axis say little.", "A range runs over a site's atoms, which the magnetic state makes differ.", "The remaining notes are on the crystal's structure and ground state.", "r²SCAN can give a metal moments that are too large, or that the real one lacks, and can choose the wrong order."], "caution": "The crystal's structure or ground state is in some doubt; see the notes after the results.", "values": {"sites": {"Ir1": {"isomer_shift_mm_per_s": 0.39, "quadrupole_splitting_mm_per_s": 0.45, "Vzz_1e21_V_per_m2": 2.69, "asymmetry": 0.68, "Vzz_axis": "along c", "contact_hyperfine_field_T": null}, "Ir2": {"isomer_shift_mm_per_s": 1.25, "quadrupole_splitting_mm_per_s": {"from": -1.47, "to": 1.5}, "Vzz_1e21_V_per_m2": {"from": -9.22, "to": 8.54}, "asymmetry": {"from": 0.44, "to": 0.95}, "contact_hyperfine_field_T": null}}, "mean_isomer_shift_mm_per_s": 0.96}, "structure": {"cell": {"a": 3.861, "c": 10.484}, "sites": [["Zr", "2g", 0, 0.5, 0.234], ["Mn", "1a", 0, 0, 0], ["Ir", "1b", 0.5, 0.5, 0], ["Ir", "2g", 0, 0.5, 0.6345], ["Si", "1c", 0.5, 0.5, 0.5], ["Si", "1d", 0, 0, 0.5], ["Si", "2g", 0, 0.5, 0.8575]], "relaxed_in": "r²SCAN", "starting_structure": "a calculated one from the Alexandria database"}, "ground_state": {"method": "r²SCAN", "program": "dft", "energy_above_hull_meV_per_atom": 54, "magnetic_order": "antiferromagnetic"}, "notes_on_the_results": {"notes": ["The parameters are for atoms at rest. Velocities are for the γ ray of 73 keV. The splitting has the sign of eQVzz, for the ground level's tabulated quadrupole moment Q of +751 mb (Stone, IAEA, INDC(NDS)-0833, 2021). A site's number counts its element's sites in the structure's order.", "At Ir1 the calculation gives a contact hyperfine field of zero.", "At Ir2 the calculation gives a contact hyperfine field of size 0.0 to 1.4 T.", "By Löwdin's projections in the DFT code, Ir1's d orbitals hold 8.08 electrons, and dxy + dx²−y² − (dxz + dyz)/2 − dz² is +0.05, with z along the axis of Vzz; Ir2's d orbitals hold 8.17 electrons, and dxy + dx²−y² − (dxz + dyz)/2 − dz² is +0.07, with z along the axis of Vzz. These counts move charge from anions to cations, so they compare only between sites with like neighbours, and to about 0.03 electron. A positive imbalance makes Vzz more positive, but uneven p orbitals, which aren't counted, often outweigh it.", "The isomer shift is against Ir metal, from the density at the nucleus by a straight line that is fitted to the measured shifts of 7 sites. So few sites make the known error itself unsure, and five of them are complex ions, which we calculated in salts of our own choice.", "The remaining notes are on the crystal's structure and ground state.", "In its magnetic order, a distortion strains the crystal by up to 0.4% and shifts atoms by up to 0.01 Å, which is averaged out in the structure that is given."]}, "run_times": {"this_property": ["r²SCAN single point with electric field gradients (20 atoms, 576 k-points, spin-polarised): 3.6 min on 16 vCPUs (Intel Xeon).", "r²SCAN single point with electric field gradients on a coarser k-mesh as a check (20 atoms, 300 k-points, spin-polarised): 1.7 min on 16 vCPUs (Intel Xeon).", "r²SCAN single point (20 atoms, 300 k-points, spin-polarised): 91 s on 16 vCPUs (Intel Xeon).", "Together these used 1.8 vCPU-hours."]}}